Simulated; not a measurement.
{"formula": "CePuAs2", "space_group": "P4/mmm", "property": "relaxed structure and formation energy", "method": {"name": "r²SCAN+rVV10", "program": "dft", "known_error": "On compounds of Pa to Cm in our tests, with or without rVV10, it missed over 50 measured formation enthalpies by 0.07 to 0.08 eV per atom and 147 volumes by 2.2% on average."}, "notes": ["A learned potential took the relaxation's first steps, and DFT finished it. No distortion of lower symmetry was looked for, except any that an order of spins or orbitals brings, so the crystal may be unstable against one.", "The values with spin–orbit coupling rest on a further run, with no atom moved and the spins started along c. All the others leave it out. With Pa to Cm we haven't tested the coupling's effect on the formation energy against measurement, and it can differ much between functionals and between programs.", "The hull is built from a list of measured and predicted phases of these elements, in the same method. Most of those were relaxed by a learned potential and then loosely by DFT, which in a few left the potential's cell as it was.", "In our tests the cohesive energies of Th to Cm missed by up to 1 eV per atom.", "The density takes Pu's mass number as 244.", "The states at the Fermi level are averaged over about 0.1 eV.", "A label such as As1 counts that element's sites, in the structure's order.", "r²SCAN leaves the 4f electron of trivalent Ce at the Fermi level, which can make an insulator a metal. A partly filled 4f shell has several states in r²SCAN, and a calculation can end in one that is up to 0.1 eV per atom above the lowest.", "A partly filled 5f shell has several states in r²SCAN, and a calculation can end in one that is up to 0.1 eV per atom above the lowest, with another gap and another ranking of the magnetic orders. In our tests, r²SCAN's volumes for metals with moments on plutonium ran from 6% too small to 10% too large.", "The moments on plutonium are the spins alone, without the orbital moment, which opposes the spin and is usually as large or larger. The real moments on plutonium, and their order, may be quite different, and in many such metals they vanish. With five 5f electrons plutonium's real moment is about 1 μB at most, and with six it is zero, so a larger spin here doesn't mean a larger real moment.", "Plutonium has no stable isotope, so this crystal is radioactive.", "DFT can miss strong correlation in the 5f bands of plutonium, so the real states at the Fermi level may be quite different.", "r²SCAN+rVV10 can give a metal moments that are too large, or that the real one lacks, and can choose the wrong order.", "The moment on Ce is the spin alone, without the orbital moment, which opposes the spin and is usually larger."], "structure": {"cell": {"a": 4.239, "c": 5.983}, "sites": [["Ce", "1a", 0, 0, 0], ["Pu", "1d", 0.5, 0.5, 0.5], ["As", "1b", 0, 0, 0.5], ["As", "1c", 0.5, 0.5, 0]], "relaxed_in": "r²SCAN+rVV10", "before_relaxation": {"source": "a calculated one, made by putting other elements into a structure from the Materials Project or the Crystallography Open Database and relaxing it with the learned potential PET-OMat", "left_out_as_compressed": true, "compared_with": "the relaxed cell, which is over 3% larger"}}, "values": {"formation_energy_eV_per_atom": -1.541, "energy_above_hull_meV_per_atom": 12, "cohesive_energy_eV_per_atom": 5.08, "band_gap_eV": 0.0, "states_at_fermi_level_per_eV_per_atom": 0.75, "unenhanced_sommerfeld_coefficient_mJ_per_K2_per_mol_of_atoms": 1.78, "density_g_per_cm3": 8.25, "volume_Å3_per_atom": 26.88, "magnetic_order": "antiferromagnetic", "kind_of_order_is_decided_in_this_method": true, "net_moment_μB_per_formula_unit": 0.0, "formation_energy_with_spin_orbit_eV_per_atom": -1.522, "band_gap_with_spin_orbit_eV": 0.0, "states_at_fermi_level_with_spin_orbit_per_eV_per_atom": 0.61, "dimensions_of_bonding": 3, "is_polar": false, "nearest_neighbours_Å": {"Ce–As": 2.99, "Pu–As": 2.99}, "neighbours": {"Ce": "6 As (2 at 2.99 and 4 at 3.00 Å) [CeAs₆ octahedron]", "Pu": "6 As (2 at 2.99 and 4 at 3.00 Å) [PuAs₆ octahedron]", "As1": "2 Ce at 2.99 Å and 4 Pu at 3.00 Å", "As2": "2 Pu at 2.99 Å and 4 Ce at 3.00 Å"}, "lowest_mixture_of_other_formulas": [{"formula": "CePu5As6", "space_group": "C2/m", "share_of_atoms": 0.6, "formation_energy_eV_per_atom": -1.444, "structure_is_from": "Alexandria"}, {"formula": "CeAs", "space_group": "Fm-3m", "share_of_atoms": 0.4, "formation_energy_eV_per_atom": -1.717, "structure_is_from": "the Materials Project"}], "energy_above_that_mixture_meV_per_atom": 12}, "notes_on_the_results": {"notes": ["Through its 6 As, Ce shares edges with 4 Ce and 8 Pu, and corners with 6 Ce (Ce–As–Ce 180°). Through its 6 As, Pu shares edges with 8 Ce and 4 Pu, and corners with 6 Pu (Pu–As–Pu 180°).", "The formation energy is relative to fcc Ce, distorted δ-Pu (not its usual form, antiferromagnetic in r²SCAN+rVV10, unlike the real metal) and grey As.", "Another structure of this formula, one from Alexandria in space group R-3m, lies 7 meV per atom below the crystal. That structure has a formation energy of −1.548 eV per atom and 26.8 Å³ per atom, and is listed with 4 atoms in its primitive cell. On its own mesh of k-points, that structure's gap is zero in r²SCAN+rVV10 (a full calculation may find another magnetic order, and a gap that differs by about 1 eV)."]}, "run_times": {"relaxation_and_ground_state": ["r²SCAN+rVV10 single point, 7 runs (spin-polarised): from 30 s (4 atoms, 96 k-points) to 11 min (8 atoms, 200 k-points, light settings) on 4 vCPUs (Intel Xeon), summing to 20 min.", "r²SCAN+rVV10 single point, 11 runs (8 atoms, spin-polarised): from 59 s (250 k-points, light settings) to 18 min (420 k-points) on 16 vCPUs (Intel Xeon), summing to 64 min.", "r²SCAN+rVV10 relaxation, 5 runs (spin-polarised): from 46 s (4 atoms, 392 k-points, 5 steps) to 25 min (8 atoms, 200 k-points, 8 steps) on 16 vCPUs (Intel Xeon), summing to 57 min.", "r²SCAN+rVV10 relaxation, 3 runs (8 atoms, 420 k-points, spin-polarised): from 8.9 min (4 steps) to 29 min (8 steps) on 32 vCPUs (Intel Xeon), summing to 63 min.", "r²SCAN+rVV10 relaxation, with its SCF unconverged, 6 runs (8 atoms, spin-polarised): from 2.1 min (225 k-points) to 7.0 min (420 k-points) on 16 vCPUs (Intel Xeon), summing to 25 min.", "r²SCAN+rVV10 single point with band energies, 2 runs (8 atoms, 420 k-points, bands at 299 k-points, spin-polarised): 7.6 to 7.9 min each on 16 vCPUs (Intel Xeon).", "r²SCAN+rVV10 single point with density of states (8 atoms, 96 k-points, 768-point k-mesh for the density of states, spin-polarised): 3.6 min on 16 vCPUs (Intel Xeon).", "r²SCAN+rVV10+SOC single point with density of states (8 atoms, 96 k-points, 768-point k-mesh for the density of states): 43 min on 16 vCPUs (Intel Xeon).", "Together these used 90 vCPU-hours."]}}